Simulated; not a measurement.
{"formula": "V4Mn3Ir", "space_group": "Pmmm", "property": "Mössbauer parameters", "of": {"nucleus": "193Ir"}, "method": {"name": "r²SCAN", "program": "dft", "known_error": "These runs use the DFT code's usual PAW data, as the ground state did."}, "notes": ["The hyperfine field rests on the calculated magnetic order, leaves out its orbital and dipolar parts, which can be as large, and isn't given as a value. It has hardly been tested at this nucleus, and may be several times off.", "Spin–orbit coupling is left out, which can move the gradients at and beside Ir. In our tests it moved some heavy elements' by next to nothing, and Bi's in Bi₂Se₃ by over half.", "The gradients are those of the magnetic state, whose order, uneven filling of the orbitals or slight distortion can give a site a gradient or an asymmetry that the structure's symmetry forbids.", "The remaining notes are on the crystal's structure and ground state.", "r²SCAN can give a metal moments that are too large, or that the real one lacks, and can choose the wrong order.", "r²SCAN's large moments on V or Mn made several metals' volumes over 5% too large in our tests."], "structure": {"cell": {"a": 2.978, "b": 4.287, "c": 8.571}, "sites": [["V", "1a", 0, 0, 0], ["V", "1c", 0, 0, 0.5], ["V", "2r", 0, 0.5, 0.2477], ["Mn", "1f", 0.5, 0.5, 0], ["Mn", "2s", 0.5, 0, 0.2485], ["Ir", "1h", 0.5, 0.5, 0.5]], "relaxed_in": "r²SCAN", "starting_structure": "a calculated one from the Alexandria database"}, "values": {"sites": {"Ir": {"isomer_shift_mm_per_s": 1.82, "quadrupole_splitting_mm_per_s": 1.64, "Vzz_1e21_V_per_m2": 10.2, "asymmetry": 0.49, "Vzz_axis": "along a", "contact_hyperfine_field_T": null}}}, "ground_state": {"method": "r²SCAN", "program": "dft", "energy_above_hull_meV_per_atom": 65, "magnetic_order": "ferrimagnetic"}, "notes_on_the_results": {"notes": ["The parameters are for atoms at rest. Velocities are for the γ ray of 73 keV. The splitting has the sign of eQVzz, for the ground level's tabulated quadrupole moment Q of +751 mb (Stone, IAEA, INDC(NDS)-0833, 2021).", "At Ir the calculation gives a contact hyperfine field of +119.1 T, counted as positive along the crystal's net spin moment.", "By Löwdin's projections in the DFT code, Ir's d orbitals hold 7.98 electrons, and dxy + dx²−y² − (dxz + dyz)/2 − dz² is +0.08, with z along the axis of Vzz. These counts move charge from anions to cations, so they compare only between sites with like neighbours, and to about 0.03 electron. A positive imbalance makes Vzz more positive, but uneven p orbitals, which aren't counted, often outweigh it.", "The isomer shift is against Ir metal, from the density at the nucleus by a straight line that is fitted to the measured shifts of 7 sites. So few sites make the known error itself unsure, and five of them are complex ions, which we calculated in salts of our own choice."]}, "run_times": {"this_property": ["r²SCAN single point with electric field gradients (8 atoms, 3,528 k-points, spin-polarised): 62 s on 16 vCPUs (Intel Xeon).", "r²SCAN single point with electric field gradients on a coarser k-mesh as a check (8 atoms, 1,728 k-points, spin-polarised): 96 s on 16 vCPUs (Intel Xeon).", "r²SCAN single point (8 atoms, 768 k-points, spin-polarised): 38 s on 16 vCPUs (AMD EPYC).", "Together these used 52 vCPU-minutes."]}}